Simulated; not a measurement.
{"formula": "Ba3Ga3N5", "space_group": "P-1", "property": "relaxed structure and formation energy", "method": {"name": "r²SCAN", "program": "dft", "known_error": "On compounds other than oxides and halides in our tests, it missed measured formation enthalpies by 0.06 eV per atom and volumes by 1.6% on average. Its competing phases and elements may have used any of our builds. Put on one zero, their energies agreed within 0.13 meV per atom in nine of ten, but about one magnetic run in fifty ended in another state."}, "notes": ["A learned potential took the relaxation's first steps, and DFT finished it. No distortion of lower symmetry was looked for, except any that an order of spins or orbitals brings, so the crystal may be unstable against one.", "The hull is built from a list of measured and predicted phases of these elements, in the same method. Most of those were relaxed by a learned potential and then loosely by DFT, which in a few left the potential's cell as it was.", "A label such as Ba1 counts that element's sites, in the structure's order.", "The formation energy is relative to bcc Ba, α-Ga and N₂ molecules.", "The gap in r²SCAN is typically 20 to 30% too narrow, by our tests."], "structure": {"cell": {"a": 6.045, "b": 7.589, "c": 8.92, "alpha": 108.66, "beta": 101.88, "gamma": 95.68}, "sites": [["Ba", "2i", 0.1565, 0.1618, 0.211], ["Ba", "2i", 0.1702, 0.3592, 0.8756], ["Ba", "2i", 0.3155, 0.9182, 0.6095], ["Ga", "2i", 0.207, 0.466, 0.5742], ["Ga", "2i", 0.3887, 0.6137, 0.287], ["Ga", "2i", 0.4122, 0.8184, 0.9765], ["N", "2i", 0.123, 0.5503, 0.3868], ["N", "2i", 0.2755, 0.722, 0.1225], ["N", "2i", 0.2763, 0.0221, 0.9175], ["N", "2i", 0.3325, 0.2331, 0.5395], ["N", "2i", 0.4443, 0.611, 0.7782]], "relaxed_in": "r²SCAN", "before_relaxation": {"source": "a guess, made by putting other elements into another crystal's structure, and relaxing or resizing it with learned potentials", "space_group": "P-1", "cell": {"a": 6.073, "b": 7.538, "c": 8.892, "alpha": 108.54, "beta": 102.15, "gamma": 95.06}, "sites": [["Ba", "2i", 0.1515, 0.1622, 0.2094], ["Ba", "2i", 0.1701, 0.3597, 0.874], ["Ba", "2i", 0.3191, 0.9183, 0.6094], ["Ga", "2i", 0.209, 0.4668, 0.5734], ["Ga", "2i", 0.3865, 0.6132, 0.2854], ["Ga", "2i", 0.4128, 0.8186, 0.9762], ["N", "2i", 0.12, 0.5519, 0.3859], ["N", "2i", 0.2719, 0.7233, 0.1206], ["N", "2i", 0.2767, 0.0246, 0.9176], ["N", "2i", 0.3387, 0.2346, 0.5397], ["N", "2i", 0.4454, 0.6124, 0.7778]]}}, "values": {"formation_energy_eV_per_atom": -0.681, "energy_above_hull_meV_per_atom": 26, "cohesive_energy_eV_per_atom": 4.19, "band_gap_eV": 1.68, "gap_is_direct": false, "least_direct_gap_eV": 1.78, "density_g_per_cm3": 6.15, "volume_Å3_per_atom": 16.97, "magnetic_order": "none", "dimensions_of_bonding": 3, "is_polar": false, "nearest_neighbours_Å": {"Ga–N": 1.94, "Ba–N": 2.65}, "neighbours": {"Ba1": "6 N (5 at 2.67 to 2.91 and 1 at 3.36 Å) and 3 Ga (1 at 3.25, 1 at 3.37 and 1 at 3.39 Å) [1 more N at 3.92 Å]", "Ba2": "6 N at 2.71 to 3.23 Å and 4 Ga at 3.09 to 3.40 Å [2 more N at 3.39 to 3.46 Å]", "Ba3": "6 N (4 at 2.65 to 2.88 and 2 at 3.23 to 3.37 Å) and 2 Ga at 3.21 and 3.33 Å [1 more N at 3.80 Å]", "Ga1": "4 N at 1.95 to 2.09 Å and 2 Ga at 2.72 and 2.76 Å [GaN₄ tetrahedron, angles 94 to 125°]", "Ga2": "4 N at 1.94 to 2.08 Å and 1 Ga at 2.72 Å [GaN₄ tetrahedron, angles 91 to 118°]", "Ga3": "4 N at 1.96 to 2.02 Å and 1 Ga at 2.72 Å [GaN₄ tetrahedron, angles 94 to 116°]", "N1": "3 Ga (1 at 1.96, 1 at 2.08 and 1 at 2.09 Å) and 3 Ba (1 at 2.82, 1 at 2.91 and 1 at 2.94 Å)", "N2": "2 Ga at 1.94 and 1.96 Å (135° apart) and 5 Ba (2 at 2.71 to 2.83 and 3 at 3.36 to 3.46 Å)", "N3": "2 Ga at 1.98 and 2.00 Å (86° apart) and 4 Ba (2 at 2.67, 1 at 2.77 and 1 at 2.82 Å)", "N4": "2 Ga at 1.95 and 1.99 Å (87° apart) and 4 Ba (3 at 2.65 to 2.88 and 1 at 3.23 Å)", "N5": "3 Ga (1 at 1.98, 1 at 2.02 and 1 at 2.05 Å) and 3 Ba (1 at 2.79, 1 at 2.86 and 1 at 3.23 Å)"}, "shortest_distances_of_other_pairs_Å": {"Ba–Ba": 3.47}, "lowest_mixture_of_other_formulas": [{"formula": "Ba3Ga2N4", "space_group": "Pnna", "share_of_atoms": 0.818, "formation_energy_eV_per_atom": -0.719, "structure_is_from": "the Materials Project"}, {"formula": "GaN", "space_group": "P6_3mc", "share_of_atoms": 0.182, "formation_energy_eV_per_atom": -0.653, "structure_is_from": "the Materials Project"}], "energy_above_that_mixture_meV_per_atom": 26}, "measured": ["Measured on Ba3Ga3N5 (monoclinic, C2/c): density 6.004 g/cm³ (calculated from X-ray cell).", "Measured on Ba3Ga3N5 (C2/c): volume 17.38 Å³/atom (293 K, diffraction)."], "notes_on_the_results": {"notes": ["Through its 6 N, Ba1 shares a face with 1 Ba, edges with 2 Ba and 4 Ga, and corners with 9 Ba (Ba–N–Ba 85 to 168°) and 6 Ga. Through its 6 N, Ba2 shares a face with 1 Ga, edges with 3 Ba and 3 Ga, and corners with 10 Ba (Ba–N–Ba 85 to 156°) and 5 Ga. Through its 6 N, Ba3 shares a face with 1 Ba, edges with 2 Ba and 5 Ga, and corners with 9 Ba (Ba–N–Ba 86 to 168°) and 4 Ga. Through its 4 N, Ga1 shares a face with 1 Ba, edges with 2 Ba and 2 Ga, and corners with 6 Ba and 3 Ga (Ga–N–Ga 116 to 158°). Through its 4 N, Ga2 shares edges with 5 Ba and 1 Ga, and corners with 4 Ba and 4 Ga (Ga–N–Ga 116 to 158°). Through its 4 N, Ga3 shares edges with 5 Ba and 1 Ga, and corners with 5 Ba and 3 Ga (Ga–N–Ga 128 to 141°).", "Another structure of this formula, a measured one (COD 4001634) in space group C2/c, lies 18 meV per atom below the crystal. That structure has a formation energy of −0.699 eV per atom and 17.4 Å³ per atom, and is listed with 44 atoms in its primitive cell. On its own mesh of k-points, that structure's gap is 1.9 eV in r²SCAN.", "The relaxed crystal is itself among the listed phases, one built by analogy with a form of Sr₃Ga₃N₅.", "No moments survive from a start with parallel spins.", "The band gap is indirect, from the zone-boundary point k = (0, 0.5, −0.5) to Γ. The least direct gap lies at Γ. Here k is in the reciprocal axes of the conventional cell."]}, "run_times": {"relaxation_and_ground_state": ["The learned potential PET-MAD, first guess at the structure, which DFT may not use (22 atoms): 11 s on 4 vCPUs (AMD EPYC).", "r²SCAN single point, 2 runs (22 atoms): 11 s (30 k-points, spin-polarised) and 16 s (120 k-points) on 16 vCPUs (AMD EPYC).", "r²SCAN relaxation (22 atoms, 30 k-points, 5 steps): 13 s on 16 vCPUs (AMD EPYC).", "r²SCAN single point with band energies, 3 runs (22 atoms, 30 k-points): from 11 s (bands at 15 k-points) to 24 s (bands at 145 k-points) on 16 vCPUs (AMD EPYC), summing to 47 s.", "Together these used 24 vCPU-minutes."]}}